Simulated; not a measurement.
{"formula": "CaIn2Sb", "space_group": "I-4m2", "property": "plasma frequency and Fermi velocity", "method": {"name": "r²SCAN+rVV10", "program": "The DFT code and BoltzTraP2 26.3.1", "known_error": "In our tests on 28 metals, its plasma frequencies missed the measured ones by 13% in the median and were mostly too high, most of all in the magnets Fe and FeSn, at 1.7 and 2.6 times the measured."}, "notes": ["BoltzTraP2 interpolated the bands from 452 irreducible k-points. The sums over the Fermi surface are at 300 K, without spin–orbit coupling. The plasma frequency is Drude's, unscreened. All electrons are taken to have one mean free path λ, which isn't calculated. Correlations that make electrons heavier are left out."], "structure": {"cell": {"a": 4.656, "c": 9.723}, "sites": [["Ca", "2a", 0, 0, 0], ["In", "2b", 0, 0, 0.5], ["In", "2c", 0, 0.5, 0.25], ["Sb", "2d", 0, 0.5, 0.75]], "relaxed_in": "r²SCAN+rVV10", "starting_structure": "a calculated one from the Alexandria database"}, "values": {"plasma_frequency_eV": 4.59, "rms_fermi_velocity_1e5_m_per_s": 7.47, "resistivity_times_mean_free_path_1e-16_ohm_m2": 18.3, "lowest_plasma_frequency_eV": 4.3, "highest_plasma_frequency_eV": 5.1, "resistivity_times_mean_free_path_along_best_axis_1e-16_ohm_m2": 15.4, "resistivity_times_mean_free_path_along_worst_axis_1e-16_ohm_m2": 20.2}, "ground_state": {"method": "r²SCAN+rVV10", "program": "dft", "energy_above_hull_meV_per_atom": 139, "magnetic_order": "none"}, "notes_on_the_results": {"notes": ["The plasma frequency is 4.30 eV in the ab plane and 5.10 along c, with a root mean square of 4.59. On their own k-mesh, these sums have 0.38 states per eV and atom at the Fermi level.", "The resistivity times λ is 20.2 × 10⁻¹⁶ Ω m² in the ab plane and 15.4 along c, with a harmonic mean of 18.3."]}, "run_times": {"this_property": ["r²SCAN+rVV10 single point with band energies, 4 runs (4 atoms, 400 k-points): from 15 s (bands at 84 k-points) to 45 s (bands at 320 k-points) on 4 vCPUs (Intel Xeon), summing to 2.0 min.", "r²SCAN+rVV10 single point with band energies (4 atoms, 400 k-points, bands at 452 k-points): 14 s on 16 vCPUs (Intel Xeon).", "BoltzTraP2, band interpolation and Boltzmann transport, 3 runs (4 atoms, 4 bands): from 7 s (84 irreducible k-points) to 9 s (452 irreducible k-points) on 4 vCPUs (AMD EPYC), summing to 25 s.", "Together these used 13 vCPU-minutes."]}}